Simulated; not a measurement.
{"material": "Ba₀.₅Sr₀.₅Zr₀.₂₅Hf₀.₇₅O₃/SrHfO₃ on Ba₀.₅Sr₀.₅Zr₀.₂₅Hf₀.₇₅O₃(001)", "family": "junctions of perovskite oxides", "design": {"substrate": "Ba0.5Sr0.5Zr0.25Hf0.75O3", "face": "001", "first": "Ba0.5Sr0.5Zr0.25Hf0.75O3", "second": "SrHfO3"}, "junction": "Ba₀.₅Sr₀.₅Zr₀.₂₅Hf₀.₇₅O₃/SrHfO₃ on Ba₀.₅Sr₀.₅Zr₀.₂₅Hf₀.₇₅O₃(001)", "structure": "perovskite", "substrate": "Ba₀.₅Sr₀.₅Zr₀.₂₅Hf₀.₇₅O₃", "face": "(001)", "method": {"program": "dft", "version": "0.2.0 for most permittivities and relaxations of superlattices", "settings": "PAW at 520 eV. Each layer is relaxed in r²SCAN as a strained bulk crystal. Its band edges are those of a dielectric-dependent hybrid, which is PBE0 with its share of exact exchange set once to the inverse of the layer's electronic permittivity in r²SCAN. r²SCAN adds the shifts from a finer k-mesh and from spin–orbit coupling. The potentials at the atoms of an r²SCAN superlattice line up the two layers, whose middles are held while the interfaces relax, and the barriers are the mean of its two interfaces'."}, "check_against_measurements": {"summary": "The barrier for holes was compared with five measured junctions (Schafranek et al., 2011; Treske et al., 2015; Baniecki et al., 2017; Kim et al., 2019; Hoffmann et al., 2026), which are too few for a verdict. Two of the five are photoemission values that their authors think 0.3 and 0.4 eV too small, and two more junctions were left out since laboratories disagree. Its mean error was 0.58 eV in a value, more than the measured values' mean size of 0.34 eV, and 0.43 eV in a change between two junctions, which beats predicting no change (0.73 eV) only through one of the five. Two barriers calculated as 1.1 eV were measured as 0.16 and 0.30 eV, and one calculated as −0.54 eV as 0.15 eV. HSE06, which hadn't been chosen beforehand, did better on the same five, with 0.37 eV in a value and 0.16 eV in a change. The barrier for electrons did worse than predicting no change, with a mean error of 1.2 eV on six junctions, whose values were derived from valence offsets and gaps, or from tunnelling fits that their authors call underestimates (Kim et al., 2017 and 2019; Cho et al., 2021). Alloys and the gaps are unchecked.", "properties": {"barrier for holes": {"bar": "missed, with too few cases, an error in a change of 0.43 eV, against a bar of 0.35 and 0.73 for predicting no change, and an error in a value of 0.58 eV, against a bar of 0.17", "least_change_taken_as_resolved": "0.75 eV"}}, "failed": {"barrier for electrons": "an error in a change of 0.83 eV, against a bar of 0.13 and 0.27 for predicting no change"}}, "warnings": "An alloy is one small ordered cell, the interfaces are undoped, and the atoms don't vibrate. Whether a layer could be grown, or would relax its strain, separate or take another structure, is untested. Each bulk layer keeps a centre of inversion, so a ferroelectric is calculated unpolarised. The superlattice's free planes can polarise. In five junctions with a titanate, barring their moves in the plane changed the r²SCAN line-up by up to 0.05 eV. Relaxed in the DFT code's r²SCAN, eleven alloys' lattice constants lay from 0.1% below to 0.8% above the interpolated ones, so an alloy's strains can be out by that much. Two B cations in equal amounts are in rock-salt order, whose gap may be far from a random alloy's. The layers share an AO plane at one interface and a BO₂ plane at the other, and the barriers are the mean of the two. Those planes leave no charge even where the cations' valences differ, so any electron gas is left out.", "definitions": "The barrier for electrons is the second layer's conduction edge less the first's, and that for holes is the first's valence edge less the second's. Of the four methods, the last is the result, and the only one that the check against measurements speaks of. The substrate only sets the lattice in the plane. Strain is positive under tension, against a lattice that in an alloy is interpolated linearly between calculated ones.", "barriers_from_the_first_layer_into_the_second_eV": {"r²SCAN": {"electrons": 0.399, "holes": 0.042}, "HSE06": {"electrons": 0.442, "holes": 0.052}, "dielectric-dependent hybrid": {"electrons": 0.475, "holes": 0.116}, "that hybrid with spin–orbit coupling": {"electrons": 0.453, "holes": 0.058}}, "calculated_alignment": "between straddling and staggered, as one barrier is under 0.1 eV", "layers": [{"material": "Ba₀.₅Sr₀.₅Zr₀.₂₅Hf₀.₇₅O₃", "is_an_ordered_model_of_an_alloy": true, "strains_along_the_cell_vectors_in_the_plane_percent": [0.0, 0.0], "principal_strains_in_the_plane_percent": [0.0, 0.0], "strain_along_the_growth_percent": 0.06, "mean_bonds_A": {"Zr–O": 2.098, "Hf–O": 2.084}, "mean_B_O_B_angles_degrees": {"in the plane": 167.0, "across the plane": 163.8}, "electronic_permittivity_r2scan": 4.25, "share_of_exact_exchange": 0.235, "orbitals_of_the_edges_r2scan": {"valence": {"O 2p": 0.996}, "conduction": {"O 2p": 0.019, "Zr 4d": 0.334, "Hf 5d": 0.646}}, "gap_eV": {"r²SCAN": 4.279, "HSE06": 5.279, "dielectric-dependent hybrid": 5.895, "that hybrid with spin–orbit coupling": 5.857}, "structure_before_relaxing_A": {"symbols": ["O", "O", "O", "O", "O", "O", "O", "O", "O", "O", "O", "O", "Zr", "Hf", "Hf", "Hf", "Ba", "Sr", "Ba", "Sr"], "cell": [[5.853, 0.0, 0.0], [0.0, 5.853, 0.0], [0.0, 0.0, 8.277]], "positions": [[1.316925, 1.609575, -0.206935], [4.243425, 1.316925, 0.206935], [1.609575, 4.536075, -0.206935], [4.536075, 4.243425, 0.206935], [0.292636, 0.0, 2.06925], [2.633864, 2.9265, 2.06925], [1.316925, 1.609575, 4.345435], [4.243425, 1.316925, 3.931565], [1.609575, 4.536075, 4.345435], [4.536075, 4.243425, 3.931565], [-0.292636, 0.0, 6.20775], [3.219136, 2.9265, 6.20775], [0.0, 0.0, 0.0], [2.9265, 2.9265, 0.0], [0.0, 0.0, 4.1385], [2.9265, 2.9265, 4.1385], [2.9265, 0.0, 2.06925], [0.0, 2.9265, 2.06925], [2.9265, 0.0, 6.20775], [0.0, 2.9265, 6.20775]]}, "structure_after_relaxing_A": {"symbols": ["O", "O", "O", "O", "O", "O", "O", "O", "O", "O", "O", "O", "Zr", "Hf", "Hf", "Hf", "Ba", "Sr", "Ba", "Sr"], "cell": [[5.853, 0.0, 0.0], [0.0, 5.853, 0.0], [0.004606, -0.00307, 8.28231]], "positions": [[1.318146, 1.621968, 7.997679], [4.258701, 1.342347, -0.018487], [1.598905, 4.507583, 8.300797], [4.539459, 4.227962, 0.284631], [0.155289, 0.255946, 2.079332], [2.697794, 2.750686, 2.071404], [1.364933, 1.562661, 4.42077], [4.327023, 1.397141, 4.160474], [1.530583, 4.452789, 4.121837], [4.492673, 4.287269, 3.861541], [5.702317, -0.259016, 6.202978], [3.159812, 3.099243, 6.210906], [-0.0, 0.0, 0.0], [2.9265, 2.9265, 0.0], [0.002303, -0.001535, 4.141155], [2.928803, 2.924965, 4.141155], [2.958023, -0.028027, 2.075899], [0.048046, 2.890112, 2.084624], [2.899583, 0.024957, 6.206411], [-0.04344, 2.959818, 6.197686]]}}, {"material": "SrHfO₃", "is_an_ordered_model_of_an_alloy": false, "strains_along_the_cell_vectors_in_the_plane_percent": [1.26, 1.26], "principal_strains_in_the_plane_percent": [1.26, 1.26], "strain_along_the_growth_percent": -0.84, "mean_bonds_A": {"Hf–O": 2.092}, "mean_B_O_B_angles_degrees": {"in the plane": 159.7, "across the plane": 155.9}, "electronic_permittivity_r2scan": 4.08, "share_of_exact_exchange": 0.245, "orbitals_of_the_edges_r2scan": {"valence": {"O 2p": 0.98, "Hf 5p": 0.008, "Hf 4f": 0.009}, "conduction": {"O 2p": 0.018, "Hf 5d": 0.963, "Sr 5s": 0.013}}, "gap_eV": {"r²SCAN": 4.72, "HSE06": 5.773, "dielectric-dependent hybrid": 6.487, "that hybrid with spin–orbit coupling": 6.368}, "structure_before_relaxing_A": {"symbols": ["O", "O", "O", "O", "O", "O", "O", "O", "O", "O", "O", "O", "Hf", "Hf", "Hf", "Hf", "Sr", "Sr", "Sr", "Sr"], "cell": [[5.853, 0.0, 0.0], [0.0, 5.853, 0.0], [0.0, 0.0, 8.112678]], "positions": [[1.316925, 1.609575, -0.202821], [4.243425, 1.316925, 0.202821], [1.609575, 4.536075, -0.202821], [4.536075, 4.243425, 0.202821], [0.292644, 0.0, 2.028169], [2.633856, 2.9265, 2.028169], [1.316925, 1.609575, 4.25916], [4.243425, 1.316925, 3.853518], [1.609575, 4.536075, 4.25916], [4.536075, 4.243425, 3.853518], [-0.292644, 0.0, 6.084508], [3.219144, 2.9265, 6.084508], [0.0, 0.0, 0.0], [2.9265, 2.9265, 0.0], [0.0, 0.0, 4.056339], [2.9265, 2.9265, 4.056339], [2.9265, 0.0, 2.028169], [0.0, 2.9265, 2.028169], [2.9265, 0.0, 6.084508], [0.0, 2.9265, 6.084508]]}, "structure_after_relaxing_A": {"symbols": ["O", "O", "O", "O", "O", "O", "O", "O", "O", "O", "O", "O", "Hf", "Hf", "Hf", "Hf", "Sr", "Sr", "Sr", "Sr"], "cell": [[5.853, 0.0, 0.0], [0.0, 5.853, 0.0], [0.0, 0.0, 8.105188]], "positions": [[1.31565, 1.612054, 7.799489], [4.24215, 1.314446, 0.305699], [1.61085, 4.538554, 7.799489], [4.53735, 4.240946, 0.305699], [0.424691, 0.083898, 2.026297], [2.501809, 3.010398, 2.026297], [1.31565, 1.612054, 4.358293], [4.24215, 1.314446, 3.746895], [1.61085, 4.538554, 4.358293], [4.53735, 4.240946, 3.746895], [5.428309, -0.083898, 6.078891], [3.351191, 2.842602, 6.078891], [0.0, 0.0, 0.0], [2.9265, 2.9265, 0.0], [0.0, 0.0, 4.052594], [2.9265, 2.9265, 4.052594], [2.960165, -0.136628, 2.026297], [-0.033665, 2.789872, 2.026297], [2.892835, 0.136628, 6.078891], [0.033665, 3.063128, 6.078891]]}}], "superlattice": {"thicknesses_A": {"Ba₀.₅Sr₀.₅Zr₀.₂₅Hf₀.₇₅O₃": 22.8, "SrHfO₃": 26.3}, "atoms_held": [1, 3, 6, 8, 11, 14, 17, 20, 23, 26, 29, 31, 34, 36, 39, 42, 45, 48, 51, 53, 56, 59, 63, 66, 70, 73, 76, 79, 82, 85, 89, 92, 95, 98, 102, 105, 108, 111, 115, 118], "structure_before_relaxing_A": {"symbols": ["O", "O", "O", "O", "O", "O", "O", "O", "O", "O", "O", "O", "O", "O", "O", "O", "O", "O", "O", "O", "O", "O", "O", "O", "O", "O", "O", "O", "O", "O", "O", "O", "O", "Zr", "Zr", "Zr", "Hf", "Hf", "Hf", "Hf", "Hf", "Hf", "Hf", "Hf", "Ba", "Ba", "Ba", "Sr", "Sr", "Sr", "Ba", "Ba", "Sr", "Sr", "Sr", "O", "O", "O", "O", "O", "O", "O", "O", "O", "O", "O", "O", "O", "O", "O", "O", "O", "O", "O", "O", "O", "O", "O", "O", "O", "O", "O", "O", "O", "O", "O", "O", "O", "O", "O", "O", "O", "O", "O", "Hf", "Hf", "Hf", "Hf", "Hf", "Hf", "Hf", "Hf", "Hf", "Hf", "Hf", "Hf", "Hf", "Sr", "Sr", "Sr", "Sr", "Sr", "Sr", "Sr", "Sr", "Sr", "Sr", "Sr", "Sr", "Sr"], "cell": [[5.853, 0.0, 0.0], [0.0, 5.853, 0.0], [0.012666, -0.008442, 49.118214]], "positions": [[1.326207, 1.616596, 48.833582], [1.318146, 1.621968, 7.997679], [1.322752, 1.618898, 16.279989], [4.263307, 1.339277, 8.263823], [4.267913, 1.336207, 16.546133], [1.594299, 4.510653, 0.018487], [1.598905, 4.507583, 8.300797], [1.603511, 4.504513, 16.583107], [4.544065, 4.224892, 8.566941], [4.548671, 4.221822, 16.849251], [0.155289, 0.255946, 2.079332], [0.159895, 0.252876, 10.361642], [0.164501, 0.249806, 18.643952], [2.697794, 2.750686, 2.071404], [2.7024, 2.747616, 10.353714], [2.707006, 2.744546, 18.636024], [1.364933, 1.562661, 4.42077], [1.369539, 1.559591, 12.70308], [1.374145, 1.556521, 20.98539], [4.327023, 1.397141, 4.160474], [4.331629, 1.394071, 12.442784], [4.336235, 1.391001, 20.725094], [1.530583, 4.452789, 4.121837], [1.535189, 4.449719, 12.404147], [1.539795, 4.446649, 20.686457], [4.492673, 4.287269, 3.861541], [4.497279, 4.284199, 12.143851], [4.501885, 4.281129, 20.426161], [5.702317, 5.593984, 6.202978], [5.706923, 5.590914, 14.485288], [3.159812, 3.099243, 6.210906], [3.164418, 3.096173, 14.493216], [3.169024, 3.093103, 22.775526], [0.0, 0.0, -0.0], [0.004606, 5.84993, 8.28231], [0.009212, 5.84686, 16.56462], [2.931106, 2.92343, 8.28231], [2.935712, 2.92036, 16.56462], [0.002303, 5.851465, 4.141155], [0.006909, 5.848395, 12.423465], [0.011515, 5.845325, 20.705775], [2.928803, 2.924965, 4.141155], [2.933409, 2.921895, 12.423465], [2.938015, 2.918825, 20.705775], [2.958023, 5.824973, 2.075899], [2.962629, 5.821903, 10.358209], [2.967235, 5.818833, 18.640519], [0.048046, 2.890112, 2.084624], [0.052652, 2.887042, 10.366934], [0.057258, 2.883972, 18.649244], [2.899583, 0.024957, 6.206411], [2.904189, 0.021887, 14.488721], [5.80956, 2.959818, 6.197686], [5.814166, 2.956748, 14.479996], [5.818772, 2.953678, 22.762306], [1.328316, 1.603612, 24.49695], [1.328317, 1.603612, 32.602139], [1.328316, 1.603612, 40.707326], [4.254816, 1.306004, 25.108349], [4.254816, 1.306004, 33.213537], [4.254816, 1.306004, 41.318724], [4.24215, 1.314446, 0.305699], [1.623516, 4.530112, 24.49695], [1.623516, 4.530112, 32.602139], [1.623516, 4.530112, 40.707326], [4.550017, 4.232504, 25.108349], [4.550017, 4.232504, 33.213537], [4.550017, 4.232504, 41.318724], [4.53735, 4.240946, 0.305699], [0.437357, 0.075455, 26.828946], [0.437357, 0.075455, 34.934134], [0.437357, 0.075455, 43.039322], [2.514476, 3.001956, 26.828946], [2.514476, 3.001956, 34.934134], [2.514476, 3.001956, 43.039322], [1.328316, 1.603612, 29.160943], [1.328317, 1.603612, 37.26613], [1.328316, 1.603612, 45.371318], [4.254816, 1.306004, 28.549545], [4.254816, 1.306004, 36.654732], [4.254816, 1.306004, 44.75992], [1.623516, 4.530112, 29.160943], [1.623516, 4.530112, 37.26613], [1.623516, 4.530112, 45.371318], [4.550017, 4.232504, 28.549545], [4.550017, 4.232504, 36.654732], [4.550017, 4.232504, 44.75992], [5.440976, 5.76066, 22.776352], [5.440976, 5.760659, 30.88154], [5.440976, 5.76066, 38.986728], [5.440976, 5.76066, 47.091916], [3.363858, 2.834159, 30.88154], [3.363858, 2.834159, 38.986728], [3.363858, 2.834159, 47.091916], [0.012666, 5.844558, 24.80265], [0.012666, 5.844558, 32.907838], [0.012666, 5.844558, 41.013026], [2.939166, 2.918057, 24.80265], [2.939166, 2.918057, 32.907838], [2.939166, 2.918057, 41.013026], [2.9265, 2.9265, 0.0], [0.012666, 5.844558, 28.855244], [0.012666, 5.844558, 36.960432], [0.012666, 5.844558, 45.06562], [2.939166, 2.918057, 28.855244], [2.939166, 2.918057, 36.960432], [2.939166, 2.918057, 45.06562], [2.972832, 5.70793, 26.828946], [2.972832, 5.70793, 34.934134], [2.972832, 5.70793, 43.039322], [5.832002, 2.78143, 26.828946], [5.832002, 2.78143, 34.934134], [5.832002, 2.78143, 43.039322], [2.905501, 0.128185, 22.776352], [2.905501, 0.128185, 30.88154], [2.905501, 0.128185, 38.986728], [2.905501, 0.128185, 47.091916], [0.046331, 3.054685, 30.88154], [0.046331, 3.054685, 38.986728], [0.046331, 3.054686, 47.091916]]}, "structure_after_relaxing_A": {"symbols": ["O", "O", "O", "O", "O", "O", "O", "O", "O", "O", "O", "O", "O", "O", "O", "O", "O", "O", "O", "O", "O", "O", "O", "O", "O", "O", "O", "O", "O", "O", "O", "O", "O", "Zr", "Zr", "Zr", "Hf", "Hf", "Hf", "Hf", "Hf", "Hf", "Hf", "Hf", "Ba", "Ba", "Ba", "Sr", "Sr", "Sr", "Ba", "Ba", "Sr", "Sr", "Sr", "O", "O", "O", "O", "O", "O", "O", "O", "O", "O", "O", "O", "O", "O", "O", "O", "O", "O", "O", "O", "O", "O", "O", "O", "O", "O", "O", "O", "O", "O", "O", "O", "O", "O", "O", "O", "O", "O", "O", "Hf", "Hf", "Hf", "Hf", "Hf", "Hf", "Hf", "Hf", "Hf", "Hf", "Hf", "Hf", "Hf", "Sr", "Sr", "Sr", "Sr", "Sr", "Sr", "Sr", "Sr", "Sr", "Sr", "Sr", "Sr", "Sr"], "cell": [[5.853, 0.0, 0.0], [0.0, 5.853, 0.0], [0.012666, -0.008442, 49.118214]], "positions": [[1.359397, 1.601147, 48.827141], [1.318146, 1.621968, 7.997679], [1.321615, 1.610147, 16.285436], [4.263307, 1.339277, 8.263823], [4.278958, 1.348097, 16.615804], [1.646731, 4.546808, -0.228416], [1.598905, 4.507583, 8.300797], [1.598507, 4.500207, 16.523162], [4.544065, 4.224892, 8.566941], [4.536471, 4.222996, 16.846932], [0.236604, 0.168264, 2.085244], [0.159895, 0.252876, 10.361642], [0.236157, 0.175399, 18.653626], [2.60778, 2.844906, 2.072563], [2.7024, 2.747616, 10.353714], [2.627719, 2.832315, 18.646503], [1.360238, 1.550504, 4.420723], [1.369539, 1.559591, 12.70308], [1.380094, 1.571506, 21.01516], [4.327879, 1.398756, 4.072728], [4.331629, 1.394071, 12.442784], [4.3081, 1.351607, 20.575176], [1.516281, 4.438811, 4.217205], [1.535189, 4.449719, 12.404147], [1.620106, 4.517081, 20.934443], [4.477968, 4.283637, 3.871645], [4.497279, 4.284199, 12.143851], [4.575098, 4.22915, 20.409655], [5.670907, 5.616886, 6.206617], [5.706923, 5.590914, 14.485288], [3.179284, 3.068372, 6.210568], [3.164418, 3.096173, 14.493216], [3.331091, 2.925765, 22.754017], [0.004602, 0.008495, -0.000999], [0.004606, 5.84993, 8.28231], [0.012394, 5.829392, 16.571112], [2.931106, 2.92343, 8.28231], [2.920531, 2.921626, 16.569935], [0.000487, 5.832757, 4.142967], [0.006909, 5.848395, 12.423465], [0.016296, 5.854898, 20.727239], [2.911732, 2.922522, 4.142648], [2.933409, 2.921895, 12.423465], [2.964965, 2.925016, 20.718906], [2.951312, 5.809539, 2.074316], [2.962629, 5.821903, 10.358209], [2.969238, 5.799962, 18.6548], [0.003627, 2.834487, 2.124612], [0.052652, 2.887042, 10.366934], [0.018891, 2.829497, 18.619339], [2.901854, 0.026825, 6.207674], [2.904189, 0.021887, 14.488721], [5.814338, 2.965588, 6.202442], [5.814166, 2.956748, 14.479996], [5.891152, 3.029433, 22.722348], [1.319307, 1.614462, 24.466852], [1.328317, 1.603612, 32.602139], [1.327447, 1.604409, 40.701113], [4.243607, 1.299338, 25.046915], [4.254816, 1.306004, 33.213537], [4.253519, 1.303505, 41.315751], [4.257484, 1.325209, 0.158659], [1.635666, 4.547684, 24.508654], [1.623516, 4.530112, 32.602139], [1.625204, 4.531013, 40.712508], [4.554289, 4.230978, 25.105076], [4.550017, 4.232504, 33.213537], [4.552304, 4.230618, 41.318358], [4.590411, 4.193982, 0.324812], [0.428458, 0.095533, 26.815334], [0.437357, 0.075455, 34.934134], [0.437252, 0.092272, 43.036081], [2.518802, 2.991771, 26.815943], [2.514476, 3.001956, 34.934134], [2.515263, 2.988032, 43.037315], [1.3231, 1.608232, 29.154686], [1.328317, 1.603612, 37.26613], [1.323677, 1.609615, 45.383451], [4.248022, 1.299688, 28.544035], [4.254816, 1.306004, 36.654732], [4.24881, 1.298218, 44.791625], [1.627863, 4.53511, 29.142189], [1.623516, 4.530112, 37.26613], [1.637557, 4.543395, 45.34539], [4.555172, 4.227128, 28.540521], [4.550017, 4.232504, 36.654732], [4.557184, 4.228019, 44.738854], [5.473766, 5.715555, 22.753265], [5.444062, 5.758942, 30.876445], [5.440976, 5.76066, 38.986728], [5.461807, 5.704133, 47.084216], [3.360526, 2.836252, 30.87651], [3.363858, 2.834159, 38.986728], [3.345323, 2.899367, 47.089797], [0.018216, 5.835053, 24.785724], [0.012666, 5.844558, 32.907838], [0.012909, 5.845322, 41.01075], [2.935059, 2.918399, 24.784578], [2.939166, 2.918057, 32.907838], [2.939908, 2.917013, 41.012281], [2.954909, 2.935028, 0.005343], [0.01171, 5.845087, 28.846549], [0.012666, 5.844558, 36.960432], [0.019044, 5.838182, 45.059026], [2.939513, 2.916349, 28.846153], [2.939166, 2.918057, 36.960432], [2.93824, 2.92273, 45.064217], [2.973281, 5.702841, 26.80984], [2.972832, 5.70793, 34.934134], [2.973986, 5.708506, 43.041306], [5.833844, 2.775963, 26.813626], [5.832002, 2.78143, 34.934134], [5.834144, 2.778005, 43.037414], [2.922572, 0.10392, 22.756492], [2.904649, 0.127983, 30.874598], [2.905501, 0.128185, 38.986728], [2.921621, 0.12925, 47.084649], [0.046232, 3.055747, 30.876338], [0.046331, 3.054685, 38.986728], [0.041032, 3.043916, 47.114945]]}}, "run_times": ["r²SCAN relaxation of a strained layer in the DFT code, 4 runs (20 atoms): 39 to 126 s each on 16 vCPUs (AMD EPYC, Intel Xeon).", "r²SCAN bands and permittivity of a strained layer in the DFT code, 2 runs (20 atoms): 172 to 229 s each on 16 vCPUs (Intel Xeon).", "r²SCAN, HSE06, dielectric-dependent hybrid and spin–orbit levels of a strained layer in the DFT code, 2 runs (20 atoms): 375 to 420 s each on 16 vCPUs (Intel Xeon).", "r²SCAN relaxation of the superlattice (120 atoms): 334 s on 16 vCPUs (Intel Xeon)."]}